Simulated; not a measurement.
{"formula": "Sr2CrWO6", "space_group": "I4/mmm", "property": "phonon spectrum", "method": {"name": "harmonic phonons by finite displacements in r²SCAN+U", "program": "Our DFT code for the forces and phonopy 4.13 for the interpolation, with our own scripts for the force constants and sums", "known_error": "In our tests of r²SCAN, 11 of 136 crystals with a measured structure had an imaginary mode, and in 7 crystals whose lowest mode was at 20i to 73i cm⁻¹, VASP's lay within 9 cm⁻¹ of it."}, "notes": ["The force constants are from frozen waves at 4 distinct wavevectors, on a superlattice that is at least 11 Å across.", "The LO–TO splitting is from Born charges and ε∞ found by perturbation theory in our DFT code with PBEsol+U, on the crystal as relaxed in PBEsol+U, with a U of 2.8 eV on Cr and 6.2 eV on W, so the longitudinal modes and the highest frequency are less sure than the rest.", "The zone's boundary is listed only where a wave doubles the cell.", "The dispersion's lines are in the reciprocal axes of the conventional cell, and run from Γ up to the wave that doubles the primitive cell. A point with * is interpolated, which is least sure for the lowest branches, and can make a real mode imaginary. At ζ = 0 the longitudinal modes have their shift for that direction.", "A negative frequency is an imaginary one.", "Wavevectors q are in the reciprocal axes of the conventional cell.", "The values leave out spin–orbit coupling.", "The remaining notes are on the crystal's structure and ground state.", "The gap in r²SCAN+U may be too narrow, but a U on Mo or W can also open a gap in a crystal that is really a metal.", "The magnetic orders were compared without spin–orbit coupling, which is strong on W, and can change which is lowest.", "r²SCAN+U can choose the wrong magnetic order, or give one to a crystal that really has none."], "caution": "Some of these results are doubtful; see the notes after them.", "structure": {"cell": {"a": 5.614, "c": 7.72}, "sites": [["Sr", "4d", 0, 0.5, 0.25], ["Cr", "2a", 0, 0, 0], ["W", "2b", 0, 0, 0.5], ["O", "4e", 0, 0, 0.2539], ["O", "8h", 0.2483, 0.2483, 0]], "relaxed_in": "r²SCAN+U (U = 1 eV on Cr and 3 eV on W)", "starting_structure": "a calculated one from the Materials Project"}, "values": {"has_imaginary_modes": true, "most_imaginary_frequency_cm-1": -96, "most_imaginary_at": "Γ", "highest_frequency_cm-1": 872, "optical_frequencies_at_gamma_cm-1": [-96, -95, -95, 117, 128, 130, 130, 131, 131, 262, 276, 276, 286, 293, 293, 360, 360, 367, 376, 385, 385, 584, 584, 652, 673, 675, 871], "frequencies_at_zone_boundary_cm-1": {"q = (1/2, 1/2, 0)": [-58, 90, 96, 103, 106, 107, 138, 141, 163, 174, 225, 231, 252, 252, 263, 278, 284, 299, 307, 327, 385, 393, 411, 466, 567, 580, 644, 678, 779, 864], "q = (0, 0, 1)": [-57, 93, 96, 96, 100, 100, 143, 143, 154, 176, 258, 258, 265, 265, 278, 283, 283, 292, 316, 316, 403, 412, 412, 470, 569, 569, 642, 681, 800, 859], "q = (1/2, 0, 1/2)": [88, 98, 106, 109, 110, 128, 147, 147, 164, 169, 187, 187, 189, 262, 264, 272, 309, 311, 352, 362, 372, 373, 428, 436, 606, 641, 664, 672, 812, 856]}, "dispersion_cm-1": {"(ζ, 0, 0)": {"ζ = 0": [-96, -95, -95, 0, 0, 0, 117, 128, 130, 130, 131, 157, 262, 276, 277, 286, 293, 319, 360, 367, 376, 385, 385, 429, 584, 652, 673, 675, 749, 871], "ζ = 1/2*": [79, 80, 100, 113, 119, 131, 141, 142, 143, 153, 169, 170, 225, 251, 269, 280, 287, 321, 342, 355, 365, 373, 434, 437, 590, 643, 645, 648, 770, 861], "ζ = 1": [-57, 93, 96, 96, 100, 100, 143, 143, 154, 176, 258, 258, 265, 265, 278, 283, 283, 292, 316, 316, 403, 412, 412, 470, 569, 569, 642, 681, 800, 859]}, "(ζ, ζ, 0)": {"ζ = 0": [-96, -95, -95, 0, 0, 0, 117, 128, 130, 130, 131, 157, 262, 276, 277, 286, 293, 319, 360, 367, 376, 385, 385, 429, 584, 652, 673, 675, 749, 871], "ζ = 1/4*": [-79, 61, 71, 111, 114, 118, 119, 124, 129, 135, 143, 171, 260, 262, 273, 283, 284, 289, 345, 348, 381, 389, 404, 442, 581, 624, 648, 676, 772, 867], "ζ = 1/2": [-58, 90, 96, 103, 106, 107, 138, 141, 163, 174, 225, 231, 252, 252, 263, 278, 284, 299, 307, 327, 385, 393, 411, 466, 567, 580, 644, 678, 779, 864]}, "(0, 0, ζ)": {"ζ = 0": [-96, -95, -95, 0, 0, 0, 128, 130, 130, 131, 131, 145, 262, 276, 276, 293, 293, 344, 360, 360, 367, 385, 385, 430, 584, 584, 673, 675, 806, 871], "ζ = 1/2*": [-77, 78, 78, 110, 116, 116, 135, 140, 140, 146, 146, 174, 275, 275, 277, 296, 296, 300, 347, 347, 386, 406, 406, 448, 593, 593, 671, 693, 836, 866], "ζ = 1": [-57, 93, 96, 96, 100, 100, 143, 143, 154, 176, 258, 258, 265, 265, 278, 283, 283, 292, 316, 316, 403, 412, 412, 470, 569, 569, 642, 681, 800, 859]}}, "density_of_states": {"bin_width_cm-1": 50, "percent_of_modes": [1, 8, 18, 10, 5, 12, 8, 9, 6, 1, 0, 4, 4, 6, 0, 2, 2, 3], "percent_imaginary": 0.8}, "mean_frequency_cm-1": null, "zero_point_energy_meV_per_atom": null, "vibrational_entropy_J_per_K_mol_atoms": null, "isochoric_heat_capacity_J_per_K_mol_atoms": null}, "ground_state": {"method": "r²SCAN+U", "program": "our DFT code", "energy_above_hull_meV_per_atom": 18, "magnetic_order": "antiferromagnetic"}, "notes_on_the_results": {"notes": ["There are imaginary modes at 3 of the 4 wavevectors that were calculated. The lowest calculated mode is 96i cm⁻¹ at Γ. It has 100% of its kinetic energy on O, and moves the atoms mostly perpendicular to c. O moves furthest. So the crystal would distort at 0 K, unless zero-point motion prevents it. Heat can make such a structure stable, which harmonic phonons can't show.", "The optical frequencies at Γ are without the shift of the longitudinal modes, which takes none above the highest.", "The sums over the modes don't count as values, since they need every mode to be real. With every imaginary mode, which is 0.8% of all, taken as a real one of the same size, the sums over the zone give a mean frequency of 323 cm⁻¹, a zero-point energy of 60.1 meV per atom, and at 298 K an entropy of 22.9 and a heat capacity of 19.8 J/(K·mol of atoms). The lowest gap in the spectrum runs from 470 to 567 cm⁻¹.", "The forces are those of its calculated antiferromagnetic order at 0 K.", "The remaining notes are on the crystal's structure and ground state.", "The lowest calculated mixture of competing phases rests on the fitted energy of W, with which that metal's compounds are usually off by 0.1 eV for each of its atoms, and seldom by over 0.3. Alloys and other metal-rich compounds of W are left out in r²SCAN+U, and one of them might lower the mixture."]}, "run_times": {"this_property": ["Our DFT code, r²SCAN+U single point, 30 runs (spin-polarised): from 14 s (20 atoms, 256 k-points) to 2.2 min (40 atoms, 128 k-points) on 16 vCPUs (AMD EPYC), summing to 43 min.", "Our DFT code, PBEsol+U single point, 5 runs (20 atoms, spin-polarised): from 8 s (36 k-points) to 20 s (150 k-points) on 4 vCPUs (AMD EPYC), summing to 59 s.", "Our DFT code, PBEsol+U search for the lowest filling of the orbitals, 2 runs (20 atoms, 18 k-points, spin-polarised, light settings): 6 to 43 s each on 4 vCPUs (AMD EPYC).", "Our DFT code, PBEsol+U relaxation (20 atoms, 36 k-points, spin-polarised, 7 steps): 24 s on 4 vCPUs (AMD EPYC).", "Our DFT code, PBEsol+U single point with band energies, 2 runs (20 atoms, 150 k-points, spin-polarised): 11 s (bands at 23 k-points) and 14 s (bands at 46 k-points) on 16 vCPUs (AMD EPYC).", "Our DFT code, PBEsol+U DFPT permittivity and Born charges with their ground state (20 atoms, 96 k-points, further k-points of its own for the field's response, spin-polarised): 43 s on 16 vCPUs (AMD EPYC).", "phonopy, phonon spectrum and thermal properties from given force constants (10 atoms): 4 s on 4 vCPUs (AMD EPYC).", "phonopy, phonon density of states from given force constants (10 atoms): 3 s on 4 vCPUs (AMD EPYC).", "phonopy, phonon dispersion from given force constants (10 atoms): 2 s on 4 vCPUs (AMD EPYC).", "Together these used 12 vCPU-hours."]}}